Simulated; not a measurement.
{"what": "The passage of one O₂ molecule from the gas through graphene with a divacancy whose 4 rim atoms are replaced by O.", "series": ["Gases through graphene with a divacancy whose 4 rim atoms are replaced by O (the gas changes)", "O₂ through openings in graphene (the opening changes)"], "method": "Plane-wave PAW DFT in VASP 6.6.1, with Gaussian smearing of 0.05 eV, and a correction of the energy for the cell's dipole. Structures, and every value that names no other method, are from r²SCAN+rVV10 on a shifted 2×2 k-mesh, at its own lattice constant. Structures, paths and vibrations are on quicker settings (450 eV, coarser grids and softer datasets), and the values under energies are single points at 500 eV. At each minimum and top the next lower total moment was tried too. So was the next higher, if the free guest and the empty sheet have that much, if moments were opposed, or if the gap for turning a spin was under 1.2 eV. Where a low-lying state had two or more unpaired electrons on separate atoms, one start with those opposed was tried as well. The values of HSE06+D3(BJ), rev-vdW-DF2, RPBE+D3(0) are single points at those structures, from r²SCAN+rVV10's lowest spin state and any of another total within 0.4 eV, and not their own minima or saddles. D3 is added by the library dftd3, with no three-body term. Each value under energies includes the change that r²SCAN+rVV10 gave on a shifted 4×4 k-mesh. The periodic cell is neutral, with one guest, and the sheet free-standing, with no substrate or field. Spin is collinear, with no spin–orbit coupling. Energies are static, with no zero-point or thermal terms, except where they say so.", "search": "The learned potential PET-MAD-S 1.6 proposed the structures. It relaxed the gas from 36 random places and turns within the sheet, each at a fixed height and within 2.1 Å of the defect's middle, and from ten above it. From 2 of the lowest of those in which the gas and the sheet stayed whole, it pulled the gas out to both sides, which gave 2 whole ways through. r²SCAN+rVV10 followed the lowest from end to end, by our own optimiser: each image was relaxed across the path, with a spring to its proposed place, and the saddles of any highest humps were then converged with no spring. A saddle's order was tested only in the gas's own vibrations. Minima were relaxed in r²SCAN+rVV10 with every atom free and the cell fixed. No way was tried on which the gas comes out in pieces or changes atoms with the sheet, and reactions weren't searched for, so a lower route or minimum may exist.", "lab_check": "This kind missed four of its five marks against measurements, in r²SCAN+rVV10, one of them only for want of two rates. The barriers out of bilayer silica's cage for Ar, Kr and Xe are 1% under, 11% over and 22% over those that we infer from release temperatures on Ru (Zhong et al., Adv. Funct. Mater. 29, 1806583), so their rise from Ar to Xe is 57% too steep. Ten wells on graphene are 19% deeper in all than values scaled from graphite's, and neon's twice as deep. Three wells' heights are within 4%. Of twelve measured limits on rates through perfect sheets, ten are met, and for two we have no rate. We found no measured barrier for a known vacancy, boundary or hole, so those are unchecked.", "known_errors": "The search can miss a lower path or minimum. Eight random cases were searched again, harder and from another seed: seven gave the same within 2 meV, and one a top 16% higher. In cells 1.8 times as large, three cases on graphene and h-BN had tops and wells within 7%. The other functionals are at the main one's lattice constant, so part of their spread is strain. In graphene and h-BN, RPBE gains about 0.8 eV for each Å by which the sheet's bonds lengthen in all, which can be most of a low barrier, and rev-vdW-DF2 a third of that. On the chalcogenides that turns the relaxations' noise into up to 0.01 eV, or all of helium's well. ", "definitions": "Energies count from the free, relaxed gas and the empty sheet, unless they say otherwise. The path runs from above the sheet to below it. A height is that of the gas's centre of mass over the sheet's middle plane, as that lies about the opening. A well is a minimum in which the gas is whole, and none of its atoms lies within 1.2 times their covalent radii's sum of one of the sheet's. A minimum that fails that test counts as bonded, but for a noble gas's. The energy that is simply called the well's is that of the lowest before the path's first hump, or where the faces are alike, of any deeper one after its last, whose mirror image would come first. One within the opening is any between the first and last humps, and can lie outside the sheet. The contacts are the shortest, and the tightest for the atoms' covalent radii, and needn't be whole shells. An element's widening is the mean move, away from the gas and within the sheet's plane, of its atom that is nearest to the gas and any up to 0.3 Å further. A tilt is the angle of the molecule's axis from the upward normal.", "doubts": ["Some of these results are doubtful; see the notes after them."], "empty_sheet": {"cell": "C66O4", "lattice_constant_A": 2.456, "faces_are_alike": true, "widest_straight_channel_radius_to_the_nuclei_A": 1.9, "buckling_A": 0.0, "cell_moment_muB": 0, "about": "It was relaxed from the lowest form that an earlier search, in our DFT code, had found from starts near the plain cut. One whose atoms have hopped to other sites could be lower.", "largest_move_as_the_opening_relaxed_A": 0.1}, "free_gas": {"bonds_A": ["O–O 1.223"], "moment_muB": {"r²SCAN+rVV10": 2.0, "HSE06+D3(BJ)": 2.0, "rev-vdW-DF2": 2.0, "RPBE+D3(0)": 2.0}}, "outcome": "The search met a minimum in which the gas has bonded to the sheet, 0.41 eV over the free gas in r²SCAN+rVV10, which includes any change in the sheet's own form. The barrier to that wasn't calculated.", "energies": {"top_over_the_free_gas_eV": {"r²SCAN+rVV10": 3.78, "HSE06+D3(BJ)": 4.05, "rev-vdW-DF2": 3.74, "RPBE+D3(0)": 4.1}, "well_over_the_free_gas_eV": {"r²SCAN+rVV10": -0.146, "HSE06+D3(BJ)": -0.072, "rev-vdW-DF2": -0.165, "RPBE+D3(0)": -0.131}, "bonded_minimum_over_the_free_gas_eV": {"r²SCAN+rVV10": 0.41, "HSE06+D3(BJ)": 0.59, "rev-vdW-DF2": 0.2, "RPBE+D3(0)": 0.65}, "top_over_the_well_eV": {"r²SCAN+rVV10": 3.93, "HSE06+D3(BJ)": 4.12, "rev-vdW-DF2": 3.91, "RPBE+D3(0)": 4.23}}, "agreement": {"top_over_the_free_gas": "The 4 functionals span 0.36 eV (10% of r²SCAN+rVV10's value), and agree on the sign.", "well_over_the_free_gas": "The 4 functionals span 0.093 eV (64% of r²SCAN+rVV10's value), and agree on the sign."}, "the_gas's_vibrations_per_cm": {"about": "Harmonic, with the sheet held still, and negative where imaginary. Those under about 100 are within the noise.", "free": [1645], "at_the_top": [335, 341, 381, 408, 1599], "along_the_path": -141}, "what_zero_point_energy_would_add_to_the_top_eV": 0.088, "rates": {"about": "Passages a second through one opening, from the gas at 1 bar, by harmonic transition-state theory with no tunnelling: the prefactor times exp(−top/kT). The prefactor has the ideal gas's free energy, and its vibrations and zero-point energy, free and at the top, with the sheet held still and soft or imaginary modes taken as at least 50 cm⁻¹. It counts one saddle, however many alike there are, and assumes that the opening is empty, so it's rough, by a factor of ten or more. A method whose rate would exceed that at which the gas arrives at the channel is left out.", "at_25_C": {"the_gas's_entropy_J_per_mol_K": 205, "log10_of_arrivals_per_s": 8.5, "log10_of_the_prefactor_per_s": 2.9, "log10_of_the_rate_per_s": {"r²SCAN+rVV10": -61.0, "HSE06+D3(BJ)": -65.5, "rev-vdW-DF2": -60.3, "RPBE+D3(0)": -66.4}, "spread_in_decades": 6.1}, "at_400_C": {"the_gas's_entropy_J_per_mol_K": 230, "log10_of_arrivals_per_s": 8.3, "log10_of_the_prefactor_per_s": 3.6, "log10_of_the_rate_per_s": {"r²SCAN+rVV10": -24.7, "HSE06+D3(BJ)": -26.7, "rev-vdW-DF2": -24.4, "RPBE+D3(0)": -27.1}, "spread_in_decades": 2.7}}, "well_before_the_top": {"height_A": 2.69, "from_the_axis_A": 0.86, "tilt_degrees": 79, "own_bonds_A": ["O–O 1.230"], "closest_contacts_A": ["O to C 3.05", "O to C 3.10", "O to O 3.03", "O to O 3.11", "O to O 3.21", "O to O 3.21"], "bader_charge_e": -0.05, "largest_move_of_a_sheet_atom_A": 0.03, "cell_moment_muB": {"r²SCAN+rVV10": 2.0, "HSE06+D3(BJ)": 2.0, "rev-vdW-DF2": 1.96, "RPBE+D3(0)": 1.96}}, "bonded_minimum": {"height_A": 1.64, "from_the_axis_A": 2.18, "tilt_degrees": 90, "own_bonds_A": ["O–O 1.491"], "closest_contacts_A": ["O to C 1.46", "O to C 1.46"], "bader_charge_e": -1.03, "largest_move_of_a_sheet_atom_A": 0.5, "cell_moment_muB": 0}, "top_of_the_path": {"height_A": 0.0, "from_the_axis_A": 0.0, "tilt_degrees": 26, "own_bonds_A": ["O–O 1.222"], "closest_contacts_A": ["O to O 2.27", "O to O 2.27", "O to O 2.27", "O to O 2.27", "O to O 2.31", "O to O 2.32"], "bader_charge_e": -0.03, "widening_A": {"O": 0.17}, "largest_move_of_a_sheet_atom_A": 0.79, "cell_moment_muB": {"r²SCAN+rVV10": 2.0, "HSE06+D3(BJ)": 2.0, "rev-vdW-DF2": 2.0, "RPBE+D3(0)": 2.0}, "energy_of_deforming_the_sheet_alone_eV": 1.77}, "path": {"about": "In r²SCAN+rVV10 on the quicker settings and the coarser mesh, with the smearing's entropy. Here energies count from the first image, in which the gas is already near the sheet, at about -0.11 eV from the free gas. The images include the saddles that were climbed. The others are only roughly relaxed, on springs, and can lie a few per cent over those. Of two humps that mirror each other only one was climbed.", "images_height_A": [3.37, 2.84, 2.37, 2.23, 2.0, 1.56, 1.15, 0.61, 0.0, -0.36, -0.9, -1.35, -1.76, -2.1, -2.35, -2.84, -3.37], "images_eV": [0.0, -0.04, 0.05, 0.08, 0.2, 1.07, 2.44, 3.41, 3.85, 3.67, 3.0, 1.76, 0.54, 0.13, 0.03, -0.04, 0.0], "images_tilt_degrees": [82, 89, 87, 81, 69, 43, 17, 23, 26, 25, 17, 30, 60, 75, 82, 86, 89], "images_cell_moment_muB": [2.0, 2.0, 2.0, 2.0, 2.0, 2.0, 2.0, 2.0, 2.0, 2.0, 2.0, 2.0, 2.0, 2.0, 2.0, 2.0, 2.0], "saddles": [{"height_A": 0.0, "eV": 3.85}]}, "structures": {"about": "Cartesian positions in Å, from r²SCAN+rVV10, of the guest and then of 24 of the sheet's atoms about its way.", "cell": [[14.737, 0.0, 0.0], [-7.368, 12.762, 0.0], [0.0, 0.0, 14.0]], "empty": ["C -1.78 2.49 0.00", "O -0.58 1.81 0.00", "C -1.82 3.89 0.00", "C 1.82 -3.89 0.00", "O 0.58 -1.81 0.00", "C 1.78 -2.49 0.00", "O 1.86 0.40 0.00", "C 3.05 -0.30 0.00", "C 0.63 2.49 0.00", "C 1.84 1.79 0.00", "C -0.60 4.62 0.00", "C 0.63 3.90 0.00", "C 2.99 -1.72 0.00", "C 4.28 0.37 0.00", "C 3.07 2.50 0.00", "C 4.30 1.79 0.00", "C -4.28 -0.37 0.00", "C -3.07 -2.50 0.00", "C -3.05 0.30 0.00", "O -1.86 -0.40 0.00", "C -2.99 1.72 0.00", "C -0.63 -3.90 0.00", "C -1.84 -1.79 0.00", "C -0.63 -2.49 0.00"], "well_before_the_top": ["O -0.83 -1.18 2.79", "O 0.03 -0.33 2.56", "C -1.78 2.49 0.00", "O -0.58 1.81 0.00", "C -1.82 3.89 0.00", "C 1.82 -3.89 0.00", "O 0.58 -1.81 -0.02", "C 1.78 -2.49 -0.01", "O 1.86 0.40 -0.01", "C 3.05 -0.30 0.00", "C 0.63 2.49 0.00", "C 1.84 1.79 0.00", "C -0.60 4.62 0.01", "C 0.63 3.90 0.01", "C 2.99 -1.72 -0.01", "C 4.28 0.37 0.00", "C 3.07 2.50 0.00", "C 4.30 1.79 0.00", "C -4.28 -0.37 -0.01", "C -3.07 -2.50 -0.01", "C -3.05 0.30 -0.01", "O -1.86 -0.41 -0.03", "C -2.99 1.72 -0.01", "C -0.63 -3.90 0.00", "C -1.84 -1.79 -0.02", "C -0.63 -2.49 -0.01"], "bonded_minimum": ["O 1.74 1.19 1.64", "O 2.48 -0.11 1.64", "C -1.78 2.49 -0.01", "O -0.59 1.84 0.02", "C -1.82 3.90 -0.02", "C 1.82 -3.90 -0.04", "O 0.58 -1.81 0.03", "C 1.79 -2.49 0.00", "O 1.96 0.46 -0.49", "C 2.95 -0.27 0.26", "C 0.60 2.50 0.03", "C 1.84 1.68 0.26", "C -0.60 4.62 -0.02", "C 0.63 3.90 0.01", "C 2.97 -1.75 0.02", "C 4.30 0.39 0.12", "C 3.08 2.50 0.11", "C 4.30 1.79 0.08", "C -4.28 -0.37 0.00", "C -3.06 -2.50 0.00", "C -3.04 0.30 0.00", "O -1.86 -0.40 0.01", "C -2.99 1.72 -0.01", "C -0.63 -3.90 -0.02", "C -1.84 -1.79 0.00", "C -0.62 -2.49 0.00"], "top_of_the_path": ["O 0.13 0.23 -0.55", "O -0.14 -0.23 0.55", "C -1.80 2.52 0.27", "O -0.63 1.97 0.77", "C -1.83 3.91 0.20", "C 1.83 -3.91 -0.20", "O 0.63 -1.97 -0.77", "C 1.80 -2.52 -0.27", "O 2.02 0.44 0.77", "C 3.08 -0.30 0.27", "C 0.63 2.52 0.53", "C 1.86 1.81 0.53", "C -0.60 4.63 0.27", "C 0.64 3.92 0.35", "C 2.97 -1.71 0.00", "C 4.30 0.37 0.20", "C 3.08 2.51 0.35", "C 4.31 1.80 0.27", "C -4.30 -0.37 -0.20", "C -3.08 -2.51 -0.35", "C -3.08 0.30 -0.27", "O -2.03 -0.44 -0.77", "C -2.97 1.71 0.00", "C -0.64 -3.92 -0.35", "C -1.86 -1.81 -0.53", "C -0.63 -2.52 -0.53"]}, "notes_on_the_results": {"doubts": ["The finer k-mesh moved r²SCAN+rVV10's bonded minimum by 0.07 eV (16%), so it probably depends on the cell's size too."]}, "run_times": ["r²SCAN+rVV10 relaxations of the perfect sheet's unit in VASP, at eight lattice constants (2 atoms): 292 s on 8 vCPUs (AMD EPYC).", "r²SCAN+rVV10 relaxation in VASP, with any trials of other spin states, 6 runs (70 to 72 atoms): 1,298 to 26,170 s each on 16 vCPUs (AMD EPYC, Intel Xeon).", "r²SCAN+rVV10 relaxation in VASP, with any trials of other spin states (2 atoms): 500 s on 8 vCPUs (AMD EPYC).", "a search for resting places and paths, by the learned potential PET-MAD-S 1.6 (72 atoms): 680 s on 8 vCPUs (AMD EPYC).", "r²SCAN+rVV10 relaxation of one image across its path, in VASP, 17 runs (72 atoms): 1,045 to 8,312 s each on 16 vCPUs (AMD EPYC, Intel Xeon).", "r²SCAN+rVV10 search for a saddle in VASP, with the guest's vibrations and any trials of other spin states there (72 atoms): 5,775 s on 16 vCPUs (Intel Xeon).", "single points in VASP, with any trials of other spin states, by r²SCAN+rVV10, rev-vdW-DF2, RPBE+D3(0), 4 runs (70 to 72 atoms): 3,358 to 9,342 s each on 16 vCPUs (AMD EPYC).", "single points in VASP, with any trials of other spin states, by r²SCAN+rVV10, HSE06+D3(BJ), 4 runs (70 to 72 atoms): 3,707 to 8,744 s each on 32 vCPUs (AMD EPYC, Intel Xeon).", "single points in VASP, with any trials of other spin states, by r²SCAN+rVV10 (70 atoms): 2,380 s on 16 vCPUs (AMD EPYC).", "the guest's vibrations by finite differences, in r²SCAN+rVV10, in VASP (2 atoms): 1,235 s on 8 vCPUs (AMD EPYC).", "single points in VASP, with any trials of other spin states, by r²SCAN+rVV10, rev-vdW-DF2, RPBE+D3(0) (2 atoms): 596 s on 8 vCPUs (AMD EPYC).", "single points in VASP, with any trials of other spin states, by r²SCAN+rVV10, HSE06+D3(BJ) (2 atoms): 380 s on 8 vCPUs (AMD EPYC).", "single points in VASP, with any trials of other spin states, by r²SCAN+rVV10 (2 atoms): 155 s on 8 vCPUs (AMD EPYC)."]}